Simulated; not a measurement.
{"formula": "BaWS4", "space_group": "P2_1/c", "property": "refractive index and optical absorption", "method": {"name": "r²SCAN+rVV10 by independent particles, moved to HSE06's gap, without excitons, local fields, phonons or spin–orbit coupling", "program": "dft", "known_error": "In our tests on 54 crystals with direct gaps over 1.2 eV, it missed the refractive index measured below the gap by 3% on average, while Abbe numbers were about a quarter too high, and absorption near the edge was often only half the measured."}, "notes": ["If p, d or f levels of W form a band edge, spin–orbit coupling mixes them, which can brighten a weak or forbidden transition, though not one that parity forbids, and can shrink the spread between polarisations.", "The onsets share the error of HSE06's gap. In our tests on 150 semiconductors to which it gave 1 to 4 eV, HSE06 missed the measured gap by 0.3 eV on average, and was up to about 1 eV too narrow in ionic ones.", "Coordinates of k are in the reciprocal axes of the conventional cell.", "The remaining notes are on the crystal's structure and ground state.", "The gap in r²SCAN+rVV10 is typically 20 to 30% too narrow, by our tests."], "values": {"refractive_index_at_long_wavelengths": 2.47, "electronic_permittivity": 6.11, "refractive_index_at_589_nm": 2.75, "refractive_index_at_589_nm_by_polarisation": {"along b": 2.65, "at 5° from c": 2.73, "nearly perpendicular to the bc plane": 2.86}, "birefringence_at_long_wavelengths": 0.109, "birefringence_at_589_nm": 0.208, "abbe_number": null, "onset_of_direct_absorption_at_1_per_μm_eV": 2.57, "onset_above_band_gap_eV": 0.01, "onset_of_direct_absorption_at_10_per_μm_eV": 2.79, "direct_absorption_at_589_nm_per_μm": 0, "efficiency_of_an_ideal_solar_cell_0.5_μm_thick_by_direct_absorption_percent": 11.0}, "structure": {"cell": {"a": 8.153, "b": 9.485, "c": 10.87, "beta": 126.65}, "sites": [["Ba", "4e", 0.1417, 0.1772, 0.2573], ["W", "4e", 0.3239, 0.6787, 0.2045], ["S", "4e", 0.1069, 0.6442, 0.6227], ["S", "4e", 0.2353, 0.5128, 0.2952], ["S", "4e", 0.331, 0.6058, 0.0177], ["S", "4e", 0.37, 0.2513, 0.1126]], "relaxed_in": "r²SCAN+rVV10", "starting_structure": "a calculated one from the Alexandria database"}, "ground_state": {"method": "r²SCAN+rVV10", "program": "dft", "energy_above_hull_meV_per_atom": 51, "magnetic_order": "none"}, "notes_on_the_results": {"notes": ["Every transition is moved up by 0.55 eV, which makes the least direct gap 2.56 eV, as in HSE06. That is also its band gap.", "The transition across r²SCAN+rVV10's least direct gap, at the zone-boundary point k = (0.5, 0, 0), is weak: its Kane energy 2|p|²/m is 0.89 eV, as a mean over polarisations. The first transition at that point whose mean Kane energy is 1 eV or more lies 0.99 eV higher.", "Some polarisation reaches 1 per μm at 2.56 eV, and at 2.82 eV all of them do, a spread of 0.26 eV. The first polarisation lies at 53° from a and the last along b, 90° apart.", "Up to 10 eV, the mean ε₂, smoothed by 0.1 eV, has peaks of 7.7 at 3.6 eV, 7.3 at 4.6 eV and 5.8 at 7.0 eV.", "The mean index rises by 0.4132 from 656 to 486 nm, for an Abbe number of 4.2, which doesn't count, since the crystal absorbs at or near those wavelengths.", "Sunlight (AM1.5G) offers 5.5 mA/cm² above the band gap of 2.56 eV, of which a film 500 nm thick on a mirror, with no reflection at its front, absorbs 5.3. With only the radiative loss of a perfect absorber with that gap, a film's efficiency would be 11.0%."]}, "run_times": {"this_property": ["HSE06 single point with band energies (24 atoms, 20 k-points, bands at 6 k-points): 35 s on 32 vCPUs (AMD EPYC).", "r²SCAN+rVV10 single point with independent-particle optics (24 atoms, 36 k-points, 256 bands, k·p interpolation between the k-points): 47 s on 16 vCPUs (AMD EPYC).", "r²SCAN+rVV10 single point with independent-particle optics (24 atoms, 36 k-points, 1 k-point for the optics, 84 empty bands): 35 s on 16 vCPUs (AMD EPYC).", "Together these used 41 vCPU-minutes."]}}